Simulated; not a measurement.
{"formula": "SrAg2ZnF8", "space_group": "P-1", "property": "electric field gradients and quadrupole couplings", "method": {"name": "r²SCAN", "program": "dft", "known_error": "In our tests on 74 crystals, none a known magnet or with a U, 83 quadrupole couplings lay typically 10% from the measured ones, but small ones can be far off, and in four salts with nearly degenerate d orbitals Fe's Mössbauer splittings were mostly 1.6 to 3 times too large."}, "notes": ["The gradients are for atoms at rest. Vzz is the tensor's principal value of largest size. A coupling is the size of eQVzz/h, for the isotope's tabulated quadrupole moment Q (Stone, IAEA, INDC(NDS)-0833, 2021). A site's number counts its element's sites in the structure's order.", "The gradients are those of the magnetic state, whose order, uneven filling of the orbitals or slight distortion can give a site a gradient or an asymmetry that the structure's symmetry forbids. Where it makes a site's atoms differ, the largest is given. An NQR line leaves out the hyperfine field of that order, which would split it.", "The remaining notes are on the crystal's structure and ground state.", "r²SCAN can choose the wrong magnetic order, or give one to a crystal that really has none."], "caution": "Some of these results are doubtful; see the notes after them.", "structure": {"cell": {"a": 4.373, "b": 5.242, "c": 7.431, "alpha": 84.18, "beta": 90.22, "gamma": 87.61}, "sites": [["Ag", "2i", 0.4755, 0.4891, 0.2697], ["Sr", "1a", 0, 0, 0], ["Zn", "1b", 0, 0, 0.5], ["F", "2i", 0.1198, 0.7671, 0.3007], ["F", "2i", 0.1343, 0.766, 0.7356], ["F", "2i", 0.3532, 0.2307, 0.4852], ["F", "2i", 0.4443, 0.2599, 0.9619]], "relaxed_in": "r²SCAN", "starting_structure": "a calculated one from the Alexandria database"}, "values": {"sites": {"Ag": {"Vzz_1e21_V_per_m2": -12.5, "asymmetry": 0.45}, "Sr": {"Vzz_1e21_V_per_m2": 6.24, "asymmetry": 0.68, "isotope": "87Sr", "quadrupole_coupling_size_MHz": 46.0, "highest_NQR_line_MHz": 7.37}, "Zn": {"Vzz_1e21_V_per_m2": 4.17, "asymmetry": 0.86, "Vzz_axis": "at 75° to its shortest bond (to F)", "isotope": "67Zn", "quadrupole_coupling_size_MHz": 12.3, "highest_NQR_line_MHz": 3.33}, "F1": {"Vzz_1e21_V_per_m2": 10.8, "asymmetry": 0.48}, "F2": {"Vzz_1e21_V_per_m2": 8.47, "asymmetry": 0.72}, "F3": {"Vzz_1e21_V_per_m2": 12.3, "asymmetry": 0.55}, "F4": {"Vzz_1e21_V_per_m2": 9.42, "asymmetry": 0.21}}}, "ground_state": {"method": "r²SCAN", "program": "dft", "energy_above_hull_meV_per_atom": 60, "magnetic_order": "antiferromagnetic"}, "notes_on_the_results": {"notes": ["Where the asymmetry is near 1, Vzz's sign and axis say little.", "The remaining notes are on the crystal's structure and ground state.", "Without a U, the gap in r²SCAN of a compound with moments on an open d shell can be several times too narrow."]}, "run_times": {"this_property": ["r²SCAN single point with electric field gradients (24 atoms, 120 k-points, spin-polarised): 33 s on 16 vCPUs (AMD EPYC)."]}}